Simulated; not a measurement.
{"formula": "KNiF3", "space_group": "Pm-3m", "property": "vacancy", "of": {"defect": "F vacancy", "charge": 0}, "method": {"name": "r²SCAN+U (U = 2.4 eV on Ni) supercell, relaxed in a fixed cell", "program": "dft", "known_error": ""}, "notes": ["It is in an antiferromagnetic supercell of 80 atoms that repeats every 11.4 Å.", "With a U, the energy of elemental F has a shift that is fitted to measured formation enthalpies.", "In the compound the chemical potential of F is at most its element's, and wherever it is lower, the vacancy costs less by as much.", "Only the neutral defect was calculated, though in a crystal with a gap a charged one may cost less.", "The remaining notes are on the crystal's structure and ground state.", "In our tests on five chlorides and bromides, the gap in r²SCAN with a U was up to 1.5 eV too narrow. We have tested no fluoride, whose gap may be several eV too narrow.", "r²SCAN+U can choose the wrong magnetic order, or give one to a crystal that really has none."], "caution": "The crystal's structure or ground state is in some doubt; see the notes after the results.", "structure": {"cell": {"a": 4.016}, "sites": [["K", "1a", 0, 0, 0], ["Ni", "1b", 0.5, 0.5, 0.5], ["F", "3c", 0, 0.5, 0.5]], "relaxed_in": "r²SCAN+U (U = 2.4 eV on Ni)", "starting_structure": "a measured one from the Crystallography Open Database"}, "values": {"formation_energy_with_its_atom_put_in_its_element_eV": 6.0, "element_as": "F₂'s fitted energy", "change_of_net_moment_muB": 1.0}, "ground_state": {"method": "r²SCAN+U", "program": "dft", "energy_above_hull_meV_per_atom": 0, "magnetic_order": "antiferromagnetic"}, "notes_on_the_results": {"notes": ["Relaxing moves the nearest atoms: 2 Ni by between 0.17 Å inwards and 0.03 Å outwards.", "The crystal's gap in r²SCAN+U is 5.11 eV, and the vacancy leaves 5.0 electrons in it, about 1.1 eV above the valence band, and 1.0 electrons in it, about 1.6 eV above the valence band, and 2.0 electrons in it, about 1.9 eV above the valence band, and 1.0 electrons in it, about 3.6 eV above the valence band, and 1.0 empty states in it, about 4.2 eV above the valence band. Further filled levels lie up to about 0.2 eV above the valence band.", "Taken as a simple anion's, the vacancy frees one electron. A U can hold it on single atoms, so relaxations were started with it on chosen atoms, and with none chosen. In the lowest, it goes mainly to 1 Ni at 2.0 Å from the empty site. The moment within that atom's sphere is 1.3 μB, against 1.7 in the crystal. Every start ended in that state. Other placements may be lower.", "A learned potential (PET-OMat) gave DFT its first guess, and found no other low minimum by pushing the atoms around this vacancy.", "The remaining notes are on the crystal's structure and ground state.", "Learned potentials relaxed some other structures of this formula and put them higher, and DFT didn't calculate them, so one may still be lower."]}, "run_times": {"this_property": ["The learned potential PET-OMat, relaxations of a supercell with a vacancy (79 atoms, 1 defect position): 47 s on 16 vCPUs (AMD EPYC).", "r²SCAN+U relaxation in a fixed cell, 4 runs (2×2×2 k-mesh, spin-polarised): from 32 s (80 atoms, 5 steps) to 2.2 min (79 atoms, 12 steps) on 16 vCPUs (AMD EPYC), summing to 5.5 min.", "r²SCAN+U single point (10 atoms, 4×4×4 k-mesh, spin-polarised): 7 s on 4 vCPUs (AMD EPYC).", "r²SCAN+U single point (10 atoms, 128 k-points, spin-polarised): 6 s on 4 vCPUs (AMD EPYC).", "r²SCAN+U single point (79 atoms, 16 k-points, spin-polarised): 53 s on 16 vCPUs (AMD EPYC).", "Together these used 1.9 vCPU-hours.", "Its runs, timed or not, include those on the perfect crystal, but not any shared ones behind its element's energy."]}}